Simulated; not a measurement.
{"formula": "Cs2PdBr2F4", "space_group": "I4/mmm", "property": "orbital make-up of the electronic states", "method": {"name": "r²SCAN+rVV10, with Löwdin's projections of the states", "program": "our DFT code", "known_error": "In our tests on 61 crystals, our DFT code and VASP agreed within 0.05 eV on a centre and 1 point on a share nine times in ten, but another choice of orbitals often changes a share by 10 to 60% of itself, and typically moves a centre by 0.1 eV, or by 0.3 for an early metal's d and 0.7 for a metal's p."}, "notes": ["Our DFT code projects the states on free atoms' orbitals, made orthogonal by Löwdin's method, and our own script averages over energy, so counts and shares are approximate.", "A shell's centre is the mean energy of the middle 80% of its filled states, over all its element's atoms, and its marks are the means around their 10% and 90% points. Its count includes its share of the bonds, so a formally empty shell has one too.", "What a shell has below the lowest energy that is counted, as in the 2s bands of N, O and F, is left out, so its count can be short.", "Energies are from the valence-band top, and states are counted down to −12 eV, or −17 for Cs 5p. A shell may have gaps between its marks, so its centre is a mean and needn't be a level. Weight in a distant band can pull a mark far out, and the centre too.", "The shares of the highest filled and the lowest empty state are means over any states that are degenerate with them. Those within 0.3 eV can differ, since a flatter band nearby can outweigh that state.", "The rest of the states lies in shells that aren't named, such as most elements' outer s, or in no orbital, as between the atoms. Most metals' empty p shells aren't projected on, so their neighbours' counts and shares take in part of that weight.", "The empty d shell of Cs isn't projected on, so the other atoms' shares take in part of that weight.", "These states are calculated without spin–orbit coupling, which would split Br 4p and Cs 5p."], "caution": "The crystal's structure or ground state is in some doubt; see the notes after the results.", "values": {"filled_shells": {"Cs 5p": {"electrons_per_atom": 6.0, "centre_eV": -5.97, "lower_mark_eV": -6.3, "upper_mark_eV": -5.0}, "Pd 4d": {"electrons_per_atom": 7.9, "centre_eV": -3.42, "lower_mark_eV": -5.6, "upper_mark_eV": -0.6}, "Br 4p": {"electrons_per_atom": 5.3, "centre_eV": -1.01, "lower_mark_eV": -3.9, "upper_mark_eV": -0.2}, "F 2p": {"electrons_per_atom": 5.6, "centre_eV": -2.98, "lower_mark_eV": -5.2, "upper_mark_eV": -1.1}}, "shares_within_0.3_eV_of_the_valence_band_top_percent": {"Br 4p": 84, "Pd 4d": 10, "F 2p": 3, "the rest": 3}, "shares_within_0.3_eV_of_the_conduction_band_bottom_percent": {"Pd 4d": 40, "Br 4p": 40, "F 2p": 14, "the rest": 5}, "shares_of_the_highest_filled_state_percent": {"Br 4p": 81, "Pd 4d": 14, "F 2p": 3, "the rest": 3}, "shares_of_the_lowest_empty_state_percent": {"Pd 4d": 44, "Br 4p": 37, "F 2p": 13, "the rest": 6}}, "structure": {"cell": {"a": 7.11, "c": 8.083}, "sites": [["Cs", "4d", 0, 0.5, 0.25], ["Pd", "2a", 0, 0, 0], ["Br", "4e", 0, 0, 0.3056], ["F", "8h", 0.1927, 0.1927, 0]], "relaxed_in": "r²SCAN+rVV10", "starting_structure": "a calculated one from the Alexandria database"}, "ground_state": {"method": "r²SCAN+rVV10", "program": "our DFT code", "energy_above_hull_meV_per_atom": 33, "magnetic_order": "none"}, "notes_on_the_results": {"notes": ["The highest energy at which Cs 5p holds most of the states is −5.47 eV, and the next band begins 0.15 eV above that.", "The remaining notes are on the crystal's structure and ground state.", "In our tests on compounds of Rh, Ir, Pd, Pt or Au with oxygen or a halogen, so narrow a gap in r²SCAN+rVV10 was typically 45 to 65% narrower than HSE06's, which may itself be too wide."]}, "run_times": {"this_property": ["Our DFT code, r²SCAN+rVV10 single point with density of states (9 atoms, 5×5×5 k-mesh, 11×11×11 k-mesh for the density of states): 17 s on 16 vCPUs (Intel Xeon)."]}}